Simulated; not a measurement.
{"formula": "Zn(NH3)CO3", "space_group": "Pna2_1", "property": "point defect", "of": {"defect": "N on O's site", "site": ["O", "4a", 0.0148, 0.1065, 0.7241]}, "method": {"name": "r²SCAN+rVV10 supercell at one k-point, searched from several starting structures in PBEsol, corrected for its size, and set against HSE06's band edges", "program": "VASP 6.6.1, with our DFT code for the band edges and the permittivity, our DFT code for the search for higher spins, and pydefect 0.10.1 for the correction"}, "notes": ["The remaining notes are on the crystal's structure and ground state.", "The gap in r²SCAN+rVV10 is typically 20 to 30% too narrow, by our tests."], "caution": "Some of these results are doubtful; see the notes after them.", "values": {"host_band_gap_eV": 5.8, "stable_charges": null, "transition_levels": [{"charges": "+1/0", "above_valence_band_eV": null, "below_conduction_band_eV": null}, {"charges": "0/-1", "above_valence_band_eV": 2.91, "below_conduction_band_eV": 2.89}], "formation_energy_with_fermi_level_at_valence_band_top_eV": {"+1": null, "0": 1.95, "-1": 4.87}, "formation_energy_with_fermi_level_in_mid_gap_eV": 1.95, "growth_for_these_energies": {"chemical_potentials_from_elements_at_0_K_eV": {"N": -0.34, "O": -2.39}, "in_equilibrium_with": ["elemental C", "solid ZnO from the Materials Project", "solid ZnCO₃ from the Materials Project", "solid NH₄CH₂O₂N from the Materials Project", "solid (NH₄)₂CO₃·H₂O from OQMD"]}, "unpaired_electrons": {"+1": null, "0": 1, "-1": 0}, "capture_of_a_carrier": {"charge_before": -1, "captures": "hole", "zero_phonon_line_eV": 2.91, "relaxation_energy_eV": 1.32, "mean_phonon_energy_meV": 66, "huang_rhys_factor": null, "classical_barrier_to_nonradiative_capture_eV": 0.48, "emission_peak_if_radiative_eV": 1.59, "emission_width_at_300_K_eV": 0.75}}, "structure": {"cell": {"a": 9.197, "b": 7.544, "c": 5.256}, "sites": [["Zn", "4a", 0.1426, 0.1825, 0], ["C", "4a", 0.122, 0.8616, 0.2578], ["O", "4a", 0.0148, 0.1065, 0.7241], ["O", "4a", 0.1606, 0.7188, 0.3731], ["O", "4a", 0.218, 0.9687, 0.1745], ["N", "4a", 0.0607, 0.3455, 0.2605], ["H", "4a", 0.0446, 0.6304, 0.7112], ["H", "4a", 0.0612, 0.2818, 0.4321], ["H", "4a", 0.11, 0.4654, 0.2861]], "relaxed_in": "r²SCAN+rVV10", "starting_structure": "a calculated one from the Materials Project"}, "ground_state": {"method": "r²SCAN+rVV10", "program": "our DFT code", "energy_above_hull_meV_per_atom": 3, "magnetic_order": "none"}, "notes_on_the_results": {"notes": ["Charges from +1 to −1 were calculated, in a supercell of 72 atoms whose images lie 9.2 Å apart. There, at one mean-value k-point, away from Γ, VASP relaxed eleven defect structures with PBEsol, and then, with r²SCAN+rVV10, the best at each charge that the defect held. A relaxation stops, often at its first step in the second functional, once it is predicted to gain under 4 meV more in the first or 8 meV in the second, and that gain is counted. One that runs out of steps may have up to 50 meV left. The size correction (after Kumagai and Oba) uses a static permittivity of 4.5 to 5.2 by axis. Of three sites it is on the one that is lowest at a charge of −1, by 0.21 and 0.22 eV in PBEsol. Its other charges were started only there, and on another site its levels may differ.", "Aligned by the mean electrostatic potential, HSE06's valence-band top lies 0.92 eV below r²SCAN+rVV10's, and its conduction-band bottom 0.55 eV above r²SCAN+rVV10's, whose gap is 4.33 eV with the supercell's settings. Unless it is said below, a deep level stays put while those edges move, so its depth changes by that edge's shift.", "At a charge of −1, it has 1 C at 1.33 Å, 1 H at 1.93 Å and 2 Zn at 1.94 to 2.03 Å, where O had 1 C at 1.29 Å, 1 Zn at 1.95 Å and 1 H at 2.07 Å, and lies 0.5 Å off the site. At a charge of 0, with one unpaired electron and 73% of the atoms' spin on one N, it has 1 C at 1.33 Å, 1 Zn at 1.94 Å and 1 H at 1.94 Å, where O had 1 C at 1.29 Å, 1 Zn at 1.95 Å and 1 H at 2.07 Å. At a charge of +1, it has 1 C at 1.31 Å and 1 Zn at 1.92 Å, where O had 1 C at 1.29 Å and 1 Zn at 1.95 Å, and lies 0.3 Å off the site.", "By these energies the crystal can't form from H₂, N₂ and O₂ at 1000 K and 1 bar (−0.71 eV for H, −1.03 eV for N and −1.10 eV for O), so, of the growths that its competing phases allow, the one that needs the least of those gases is taken, whether or not it is the best. These energies put the crystal 3 meV per atom above its competing phases of other formulas, which is within the functional's error, so it is taken as level with them, which narrows the chemical potentials' range or fixes them.", "Where a closed shell's last filled and first empty orbitals lay close in energy and were at least partly localised, our DFT code relaxed it in r²SCAN+rVV10 both without spin and as a triplet. For the charge of +1, where they lay 0.05 eV apart, the triplet lies 0.55 eV higher than the closed shell once the spread carriers have moved with the band edges (0.37 eV lower before). So the spin at +1 is unsure in r²SCAN+rVV10. No state with opposed spins and no net moment was sought.", "For the charge of +1 the higher spin is passed over only for how its spread carriers are counted. With the true, wider gap the defect might hold them otherwise than in r²SCAN+rVV10, and that spin might then be the lower. So the energy at a charge of +1 turns on that, and isn't settled. That leaves the list of stable charges and the level (+1/0) unsettled.", "At a charge of −1 the defect can capture a hole from the valence-band top, which frees 2.91 eV. The atoms then move, by 7.5 amu^½ Å in mass-weighted distance, and give 1.32 eV to phonons, so the emission peaks at 1.59 eV. Of that relaxation, 0.39 eV is the correction for the cell's size, mostly for the ions' polarisation beyond it. The motion and its forces are only those within the cell. By the forces that set off that motion, the phonons' mean energy is 66 meV, and so the Huang–Rhys factor is 20. That makes the band 0.69 eV wide at half its height in the cold, and 0.75 eV at 300 K. The two states' parabolas cross 0.48 eV up, which is the classical barrier to capture without light. Any error in HSE06's gap passes into these energies. Stiff modes rule the phonons' mean energy, and far softer ones the atoms' motion, so that Huang–Rhys factor can't be trusted. The hole is taken from its band's edge, though by this method it first traps itself in this crystal, by 0.72 eV, which would lower the zero-phonon line by as much. In our tests in GaN, this method's emission peaks were 0.15 to 0.9 eV too low.", "This method gives each carrier all of its band edge's move from r²SCAN to HSE06, or none of it, though a carrier may really take a part. Carriers that several atoms near the defect share are given none, which may leave the calculated state too low at a charge of +1. So the energy at a charge of +1 turns on that, and isn't settled. That leaves the same results unsettled.", "With the Fermi level less than 0.94 eV below the conduction-band bottom its energy is below zero, so it would form until it had pushed the Fermi level back.", "By this method, the last hole at a charge of +1 is bound hardly more deeply, if at all, than one that traps itself in the perfect crystal, which gains 0.72 eV with its self-interaction avoided. So it may belong or pass to the host, and that charge may not be stable. Only the nearest neighbours are listed, so longer bonds may be left out. HSE06 often makes so wide a gap too narrow, by a few tenths of an eV or, in the widest, by over 2 eV, so levels may lie further from one edge or both than is given, and one just inside the true gap may be missed. The edges' error also passes into the formation energies of charged states, and of those with a shallow or localised carrier.", "With two or more holes, this defect may have a lower structure than the search found, since the atoms around it can then bond or move in more ways than were tried. So the values that this is likeliest to change aren't given, and the others are for the structures that were found."], "on_the_method": {"known_error": "This sort of defect wasn't checked systematically, but donors' levels deeper than 0.1 eV were 0.4 eV from measured ones on average, and anion vacancies' 0.6 eV; formation energies were 0.5 eV off for Schottky and Frenkel pairs, nearly all in halides, and a like calculation of neutral oxygen vacancies was 0.8 eV off."}}, "run_times": {"this_property": ["Our DFT code, r²SCAN single point (36 atoms, 45 k-points): 16 s on 4 vCPUs (AMD EPYC).", "Our DFT code, r²SCAN single point (36 atoms, 120 k-points): 16 s on 16 vCPUs (AMD EPYC).", "Our DFT code, r²SCAN single point with band energies (36 atoms, 45 k-points, bands at 54 k-points): 19 s on 16 vCPUs (AMD EPYC).", "Our DFT code, r²SCAN single point with band energies (36 atoms, 45 k-points, bands at 4 k-points): 25 s on 4 vCPUs (AMD EPYC).", "Our DFT code, HSE06 single point (36 atoms, 18 k-points): 58 s on 16 vCPUs (AMD EPYC).", "Our DFT code, r²SCAN single point with band energies (36 atoms, 64 k-points, bands at 4 k-points): 11 s on 16 vCPUs (AMD EPYC).", "Our DFT code, r²SCAN DFPT Γ-point phonons, permittivity and Born charges with their ground state (36 atoms, 45 k-points, further k-points of its own for the field's response): 84 s on 16 vCPUs (AMD EPYC).", "pydefect, finite-size charge corrections, 12 runs: 2 to 3 s each on 4 vCPUs, summing to 28 s.", "Our DFT code, r²SCAN+rVV10 relaxation of a supercell's atoms, to compare its spins, 2 runs (72 atoms, 1 k-point): 96 s (3 steps) and 4.0 min (spin-polarised, 4 steps) on 4 vCPUs (Intel Xeon).", "Its runs, timed or not, include those on the perfect crystal, and any on an element, but not those behind its hull of competing phases."]}}